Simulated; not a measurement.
{"formula": "C5H8O5", "space_group": "C2", "property": "effective masses", "method": {"name": "r²SCAN+rVV10 without spin–orbit coupling or phonons, as the bare bands' conductivity masses, averaged over each edge's carriers at 300 K", "program": "The DFT code and BoltzTraP2 26.3.1"}, "notes": ["A carrier's mass is the harmonic mean over directions.", "The distance to the next band is the least at one k-point, among the states within 0.1 eV of the edge.", "A density-of-states mass gives the effective density of states at 300 K, and can lie under the conductivity mass where a band isn't parabolic.", "Values are capped at 50 mₑ. A heavier mass is only rough, and the interpolation's noise can make it far too light.", "The remaining notes are on the crystal's structure and ground state.", "In a crystal of molecules, the gap in r²SCAN+rVV10 was typically 35 to 45% narrower than by G₀W₀ in our tests."], "caution": "Some of these results are doubtful; see the notes after them.", "structure": {"cell": {"a": 22.403, "b": 4.074, "c": 6.942, "beta": 100.18}, "sites": [["C", "4c", 0.0749, 0, 0.3446], ["C", "4c", 0.0868, 0.7012, 0.0627], ["C", "4c", 0.1045, 0.115, 0.5481], ["C", "4c", 0.1693, 0.2272, 0.5527], ["C", "4c", 0.202, 0.2993, 0.7556], ["H", "4c", 0.0339, 0.2857, 0.643], ["H", "4c", 0.0495, 0.5356, 0.0746], ["H", "4c", 0.0705, 0.9026, 0.9646], ["H", "4c", 0.1045, 0.8989, 0.6427], ["H", "4c", 0.1237, 0.5713, 0.0138], ["H", "4c", 0.1707, 0.4417, 0.4597], ["H", "4c", 0.1953, 0.0348, 0.4953], ["H", "4c", 0.2336, 0.072, 0.1047], ["O", "4c", 0.0224, 0.0552, 0.2719], ["O", "4c", 0.0714, 0.3752, 0.6107], ["O", "4c", 0.1122, 0.8287, 0.2549], ["O", "4c", 0.1914, 0.1551, 0.9012], ["O", "4c", 0.2442, 0.5242, 0.759]], "relaxed_in": "r²SCAN+rVV10", "starting_structure": "a measured one from the Crystallography Open Database"}, "values": {"electron_mass_mₑ": 9.6, "electron_masses_by_direction_mₑ": {"at 2° from the normal to the ab plane": 5.0, "at 2° from a": 17, "along b": 18}, "electron_density_of_states_mass_mₑ": 13, "effective_density_of_conduction_states_at_300_K_per_cm3": 1.2e+21, "conduction_bottom_at": "Γ", "distance_to_the_next_conduction_band_eV": 0.01, "hole_mass_mₑ": 6.0, "hole_masses_by_direction_mₑ": {"along b": 3.7, "at 3° from c": 4.7, "at 3° from the normal to the bc plane": "over 50"}, "hole_density_of_states_mass_mₑ": 4.8, "effective_density_of_valence_states_at_300_K_per_cm3": 2.7e+20, "valence_top_at": "Γ", "distance_to_the_next_valence_band_eV": 0.28}, "ground_state": {"method": "r²SCAN+rVV10", "program": "dft", "energy_above_hull_meV_per_atom": 172, "magnetic_order": "none"}, "notes_on_the_results": {"notes": ["Holes, whose edge lies at Γ: 3.73 mₑ along b, 4.66 at 3° from c and 50 at 3° from the normal to the bc plane, with a harmonic mean of 5.97. Their density-of-states mass, with all bands and valleys, is 4.83 mₑ. At the edge's own wavevector, the next band lies 0.39 eV lower. Among the states within 0.1 eV of the edge, that vertical distance falls to about 0.28 eV."], "on_the_method": {"known_error": "We have no test on crystals of molecules or on bands as narrow as its electrons' and holes', whose masses depend strongly on the functional, and whose real carriers often hop as small polarons."}}, "run_times": {"this_property": ["r²SCAN+rVV10 single point with band energies, 4 runs (36 atoms, 36 k-points): from 21 s (bands at 58 k-points) to 82 s (bands at 320 k-points) on 16 vCPUs, summing to 3.6 min.", "BoltzTraP2, band interpolation and Boltzmann transport (36 atoms, 5 bands, 224 irreducible k-points): 3 s on 4 vCPUs (Intel Xeon).", "Together these used 58 vCPU-minutes."]}}